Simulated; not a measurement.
{"formula": "Cs2AuBr5", "space_group": "I4mm", "property": "effective masses", "method": {"name": "r²SCAN+rVV10 without spin–orbit coupling or phonons, as the bare bands' conductivity masses, averaged over each edge's carriers at 300 K", "program": "The DFT code and BoltzTraP2 26.3.1"}, "notes": ["A carrier's mass is the harmonic mean over directions.", "The distance to the next band is the least at one k-point, among the states within 0.1 eV of the edge.", "Spin–orbit coupling on its heavy atoms can change the masses markedly.", "Coordinates of k are in the reciprocal axes of the conventional cell."], "caution": "Some of these results are doubtful; see the notes after them.", "values": {"electron_mass_mₑ": 3.2, "electron_masses_by_direction_mₑ": {"in the ab plane": 2.2, "along c": 37}, "electron_density_of_states_mass_mₑ": 5.2, "effective_density_of_conduction_states_at_300_K_per_cm3": 3e+20, "conduction_bottom_at": "zone-boundary point k = (0.5, 0.5, 0.5)", "distance_to_the_next_conduction_band_eV": 3.11, "hole_mass_mₑ": 2.4, "hole_masses_by_direction_mₑ": {"in the ab plane": 2.5, "along c": 2.3}, "hole_density_of_states_mass_mₑ": 7.2, "effective_density_of_valence_states_at_300_K_per_cm3": 4.8e+20, "valence_top_at": "Γ", "distance_to_the_next_valence_band_eV": 0.12}, "structure": {"cell": {"a": 7.593, "c": 10.306}, "sites": [["Cs", "4b", 0, 0.5, 0], ["Au", "2a", 0, 0, 0.2349], ["Br", "2a", 0, 0, 0.9361], ["Br", "8c", 0.2304, 0.2304, 0.2535]], "relaxed_in": "r²SCAN+rVV10", "starting_structure": "a calculated one from the Alexandria database"}, "ground_state": {"method": "r²SCAN+rVV10", "program": "dft", "energy_above_hull_meV_per_atom": 18, "magnetic_order": "none"}, "notes_on_the_results": {"notes": ["The remaining notes are on the crystal's structure and ground state.", "The crystal's relaxation moved far from the starting structure.", "In our tests on compounds of Rh, Ir, Pd, Pt or Au with oxygen or a halogen, so narrow a gap in r²SCAN+rVV10 was typically 45 to 65% narrower than HSE06's, which may itself be too wide."], "on_the_method": {"known_error": "We have no test on bands as narrow as its electrons', whose masses depend strongly on the functional, and whose real carriers often hop as small polarons."}}, "run_times": {"this_property": ["r²SCAN+rVV10 single point with band energies, 2 runs (8 atoms, 3×3×3 k-mesh): 5 s (bands at 1 k-point) and 7 s (bands at 27 k-points) on 4 vCPUs (AMD EPYC).", "r²SCAN+rVV10 single point with band energies, 4 runs (8 atoms, 3×3×3 k-mesh): from 10 s (bands at 254 k-points) to 19 s (bands at 320 k-points) on 16 vCPUs (AMD EPYC), summing to 58 s.", "BoltzTraP2, band interpolation and Boltzmann transport (8 atoms, 4 bands, 404 irreducible k-points): 4 s on 4 vCPUs (AMD EPYC).", "Together these used 17 vCPU-minutes."]}}